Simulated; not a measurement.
{"formula": "La2Ni2In3", "space_group": "C2/m", "property": "electric field gradients and quadrupole couplings", "method": {"name": "r²SCAN", "program": "our DFT code", "known_error": "In our tests on 74 crystals, 83 quadrupole couplings of various elements lay typically 10% from the measured ones, and within 25% four times in five, though small ones can be far off."}, "notes": ["The gradients are for atoms at rest. Vzz is the tensor's principal value of largest size. A coupling is the size of eQVzz/h, for the isotope's tabulated quadrupole moment Q (Stone, IAEA, INDC(NDS)-0833, 2021). A site's number counts its element's sites in the structure's order.", "Spin–orbit coupling is left out, which can move the gradients at and beside In. In our tests it moved some heavy elements' by next to nothing, and Bi's in Bi₂Se₃ by over half.", "The gradient at Ni is less sure than the known error says. In our repeats of gradients over 0.3 × 10²¹ V/m² that passed our other checks, our DFT code's and VASP's sizes differed by over a quarter at 17 of 48 sites of Ni and 12 of 44 of Ir, against 4% of all others."], "caution": "Some of these results are doubtful; see the notes after them.", "structure": {"cell": {"a": 10.734, "b": 4.374, "c": 7.507, "beta": 116.44}, "sites": [["La", "4i", 0.3577, 0, 0.2103], ["Ni", "4i", 0.3601, 0, 0.7954], ["In", "2a", 0, 0, 0], ["In", "4i", 0.1379, 0, 0.4443]], "relaxed_in": "r²SCAN", "starting_structure": "a calculated one from the Alexandria database"}, "values": {"sites": {"La": {"Vzz_1e21_V_per_m2": 11.2, "asymmetry": 0.83, "isotope": "139La", "quadrupole_coupling_size_MHz": 56.0, "highest_NQR_line_MHz": 11.1}, "Ni": {"Vzz_1e21_V_per_m2": -2.23, "asymmetry": 0.99, "isotope": "61Ni", "quadrupole_coupling_size_MHz": 8.75, "highest_NQR_line_MHz": 5.04}, "In1": {"Vzz_1e21_V_per_m2": 10.4, "asymmetry": 0.46, "Vzz_axis": "towards a neighbouring In", "isotope": "115In", "quadrupole_coupling_size_MHz": 195, "highest_NQR_line_MHz": 31.9}, "In2": {"Vzz_1e21_V_per_m2": 8.08, "asymmetry": 0.67, "Vzz_axis": "at 68° to its shortest bond (to Ni)", "isotope": "115In", "quadrupole_coupling_size_MHz": 151, "highest_NQR_line_MHz": 24.2}}}, "ground_state": {"method": "r²SCAN", "program": "our DFT code", "energy_above_hull_meV_per_atom": 74, "magnetic_order": "none"}, "notes_on_the_results": {"notes": ["By Löwdin's projections, In1's p orbital along the axis of Vzz holds 0.71 electrons, and the two across it 0.88 each on average; In2's p orbital along the axis of Vzz holds 0.69 electrons, and the two across it 0.77 each on average. These counts move charge from anions to cations, so they compare only between sites with like neighbours, and to about 0.03 electron. In our tests an imbalance of under 0.2 electron followed the gradient poorly.", "At La and Ni, a coarser mesh of k-points may change the gradient by up to a quarter, or by 0.04 × 10²¹ V/m² where it is small.", "Where the asymmetry is near 1, Vzz's sign and axis say little."]}, "run_times": {"this_property": ["Our DFT code, r²SCAN single point with electric field gradients, 2 runs (7 atoms): 22 s (1,344 k-points) and 34 s (2,673 k-points) on 16 vCPUs (AMD EPYC).", "Our DFT code, r²SCAN single point (7 atoms, 525 k-points): 45 s on 4 vCPUs (AMD EPYC).", "Together these used 18 vCPU-minutes."]}}